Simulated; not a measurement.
{"formula": "MgPd8P2", "space_group": "C2/m", "property": "plasma frequency and Fermi velocity", "method": {"name": "r²SCAN", "program": "The DFT code and BoltzTraP2 26.3.1", "known_error": "In our tests on 28 metals, its plasma frequencies missed the measured ones by 13% in the median and were mostly too high, most of all in the magnets Fe and FeSn, at 1.7 and 2.6 times the measured."}, "notes": ["BoltzTraP2 interpolated the bands from 7952 irreducible k-points. The sums over the Fermi surface are at 300 K, without spin–orbit coupling. The plasma frequency is Drude's, unscreened. All electrons are taken to have one mean free path λ, which isn't calculated. Correlations that make electrons heavier are left out."], "structure": {"cell": {"a": 7.349, "b": 10.692, "c": 4.351, "beta": 104.65}, "sites": [["Mg", "2a", 0, 0, 0], ["Pd", "4g", 0, 0.2484, 0], ["Pd", "4i", 0.3813, 0, 0.189], ["Pd", "8j", 0.194, 0.1303, 0.587], ["P", "4h", 0, 0.3228, 0.5]], "relaxed_in": "r²SCAN", "starting_structure": "a calculated one from the Alexandria database"}, "values": {"plasma_frequency_eV": 3.98, "rms_fermi_velocity_1e5_m_per_s": 5.3, "resistivity_times_mean_free_path_1e-16_ohm_m2": 17.5, "lowest_plasma_frequency_eV": 3.6, "highest_plasma_frequency_eV": 4.59, "resistivity_times_mean_free_path_along_best_axis_1e-16_ohm_m2": 13.6, "resistivity_times_mean_free_path_along_worst_axis_1e-16_ohm_m2": 20.6}, "ground_state": {"method": "r²SCAN", "program": "dft", "energy_above_hull_meV_per_atom": 39, "magnetic_order": "none"}, "notes_on_the_results": {"notes": ["The plasma frequency is 4.59 eV at 15° from [10−1], 3.67 along b and 3.60 at 14° from [101], with a root mean square of 3.98. On their own k-mesh, these sums have 0.32 states per eV and atom at the Fermi level.", "The resistivity times λ is 13.6 × 10⁻¹⁶ Ω m² at 15° from [10−1], 20.4 at 14° from [101] and 20.6 along b, with a harmonic mean of 17.5."]}, "run_times": {"this_property": ["r²SCAN single point with band energies, 18 runs (11 atoms, 288 k-points): from 13 s (bands at 128 k-points) to 33 s (bands at 994 k-points) on 16 vCPUs (AMD EPYC), summing to 7.5 min.", "BoltzTraP2, band interpolation and Boltzmann transport, 4 runs (11 atoms, 6 bands): from 3 s (128 irreducible k-points) to 34 s (2,575 irreducible k-points) on 4 vCPUs (AMD EPYC), summing to 47 s.", "BoltzTraP2, band interpolation and Boltzmann transport (11 atoms, 6 bands, 7,952 irreducible k-points): 4.2 min on 32 vCPUs (AMD EPYC).", "Together these used 4.3 vCPU-hours."]}}